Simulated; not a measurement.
{"material": "Si₀.₉₃₇₅Sn₀.₀₆₂₅/Si₀.₅₆₂₅Ge₀.₄₃₇₅ on Si(001)", "family": "junctions of silicon, germanium and tin", "design": {"substrate": "Si", "face": "001", "first": "Si0.9375Sn0.0625", "second": "Si0.5625Ge0.4375"}, "junction": "Si₀.₉₃₇₅Sn₀.₀₆₂₅/Si₀.₅₆₂₅Ge₀.₄₃₇₅ on Si(001)", "substrate": "Si", "face": "001", "method": "VASP. Each layer is strained to the substrate's lattice and relaxed in r²SCAN+rVV10. Its band edges are HSE06's, plus the shift that spin–orbit coupling gives the valence edge in r²SCAN. A superlattice of the two, relaxed in r²SCAN, lines them up. An alloy's conduction edge is the centre of its lowest unfolded valley. Its valence edge comes from the centre of its cell's three top levels, split again by the standard three-band formula, with its parents' calculated splitting under this strain and the cell's own strength of spin–orbit coupling.", "check_against_measurements": {"summary": "Against 19 measured junctions on (001), the barrier for holes missed by 0.10 eV on average, which passed narrowly. Most were measured by only one laboratory each, 17 have pure silicon as one side, and only three differ in tin, by up to 10%. The four barriers for electrons all join silicon to alloys with at most 35% germanium, so those in germanium-rich or tin alloys are unchecked, as are junctions of germanium with its tin alloys, the (110) face and the gaps.", "properties": {"barrier for holes": {"bar": "met", "least_change_taken_as_resolved": "0.2 eV"}, "barrier for electrons": {"bar": "missed, with only four measured junctions against the six needed, though those were 0.05 eV off on average", "least_change_taken_as_resolved": "0.2 eV"}}}, "limits": "The atoms are at rest and the interfaces abrupt. Each layer is taken as coherent and uniform, whether or not it could be grown so. This method's gaps are mostly too small, by up to about 0.3 eV in cubic III–V compounds, 0.5 in cubic II–VI ones and 0.9 in ZnO, so it can close a narrow gap that is really open. Against the centre of the top levels in cells of 256 atoms, in r²SCAN without spin–orbit coupling, an alloy's valence edge was mostly within 0.04 eV, but up to 0.12 too low in alloys of very unlike anions, whose highest, partly localised level lay up to 0.18 above it. The small cell also mixes the valleys, so the conduction edge can lie 0.3 eV above the cell's lowest level, and is then uncertain by about 0.1.", "definition": "A barrier is the step in energy that a carrier meets in passing from the first layer into the second, as the mean of the superlattice's two interfaces. For electrons it is the second layer's conduction edge less the first's, and for holes the first layer's valence edge less the second's.", "barriers_eV": {"HSE06": {"electrons": 0.172, "holes": -0.189}, "HSE06 with spin–orbit coupling": {"electrons": 0.172, "holes": -0.201}}, "alignment_as_calculated": "of type II, with electrons in the first layer and holes in the second, whose edges lie 0.64 eV apart, though its smaller barrier is near enough to zero for the method's error to change the type", "first_layer": {"material": "Si0.9375Sn0.0625", "cell": "one special quasirandom structure of 32 atoms", "unstrained_a_by_Vegards_law_A": 5.5, "mean_strain_in_plane_percent": -1.24, "strain_along_growth_axis_percent": 0.89, "mean_tensile_stress_in_plane_GPa": -2.2, "mean_bond_lengths_A": {"Si–Si": 2.35, "Si–Sn": 2.513}, "band_gap_eV": {"HSE06": 0.889, "HSE06 with spin–orbit coupling": 0.846}, "HSE06_valleys_above_conduction_edge_eV": {"Δ": [0.0, 0.0, 0.15], "X": [0.14, 0.12, 0.23], "L": [1.04, 1.06, 1.06, 1.04], "Γ": [2.07]}, "splitting_of_top_two_valence_bands_from_its_parents_under_this_strain_eV": 0.062, "small_cells_own_highest_level_above_the_valence_edge_eV": 0.03, "structure_before_relaxing": {"cell_A": [[7.682, 0.0, 0.0], [0.0, 7.682, 0.0], [0.0, 0.0, 11.129]], "symbols": ["Si", "Si", "Si", "Si", "Si", "Si", "Si", "Si", "Si", "Si", "Si", "Si", "Si", "Si", "Si", "Si", "Si", "Si", "Si", "Si", "Si", "Sn", "Si", "Si", "Si", "Si", "Si", "Si", "Si", "Si", "Si", "Sn"], "positions_A": [[0.0, 0.0, 0.696], [1.92, 0.0, 2.087], [1.92, 1.92, 3.478], [0.0, 1.92, 4.869], [0.0, 0.0, 6.26], [1.92, 0.0, 7.651], [1.92, 1.92, 9.043], [0.0, 1.92, 10.434], [0.0, 3.841, 0.696], [1.92, 3.841, 2.087], [1.92, 5.762, 3.478], [0.0, 5.762, 4.869], [0.0, 3.841, 6.26], [1.92, 3.841, 7.651], [1.92, 5.762, 9.043], [0.0, 5.762, 10.434], [3.841, 0.0, 0.696], [5.762, 0.0, 2.087], [5.762, 1.92, 3.478], [3.841, 1.92, 4.869], [3.841, 0.0, 6.26], [5.762, 0.0, 7.651], [5.762, 1.92, 9.043], [3.841, 1.92, 10.434], [3.841, 3.841, 0.696], [5.762, 3.841, 2.087], [5.762, 5.762, 3.478], [3.841, 5.762, 4.869], [3.841, 3.841, 6.26], [5.762, 3.841, 7.651], [5.762, 5.762, 9.043], [3.841, 5.762, 10.434]]}, "structure_after_relaxing": {"cell_A": [[7.682, 0.0, 0.0], [0.0, 7.682, 0.0], [0.0, 0.0, 11.097]], "symbols": ["Si", "Si", "Si", "Si", "Si", "Si", "Si", "Si", "Si", "Si", "Si", "Si", "Si", "Si", "Si", "Si", "Si", "Si", "Si", "Si", "Si", "Sn", "Si", "Si", "Si", "Si", "Si", "Si", "Si", "Si", "Si", "Sn"], "positions_A": [[0.002, 0.002, 0.692], [1.902, 0.019, 2.108], [1.901, 1.94, 3.468], [0.016, 1.938, 4.826], [0.109, 0.015, 6.114], [1.897, 0.024, 7.591], [1.916, 1.925, 9.017], [0.019, 1.939, 10.433], [0.024, 3.839, 0.718], [1.903, 3.825, 2.11], [1.92, 5.743, 3.444], [0.017, 5.739, 4.826], [0.002, 3.817, 6.218], [1.902, 3.822, 7.6], [1.808, 5.765, 8.906], [0.031, 5.742, 10.426], [3.842, 0.115, 0.794], [5.782, 0.019, 2.108], [5.78, 1.921, 3.492], [3.822, 1.939, 4.828], [3.726, -0.001, 6.142], [5.775, 0.021, 7.607], [5.758, 2.033, 9.127], [3.817, 1.944, 10.442], [3.826, 3.732, 0.822], [5.784, 3.824, 2.11], [5.761, 5.762, 3.468], [3.822, 5.741, 4.828], [3.839, 3.839, 6.244], [5.781, 3.81, 7.608], [5.885, 5.638, 9.017], [3.82, 5.748, 10.427]]}}, "second_layer": {"material": "Si0.5625Ge0.4375", "cell": "one special quasirandom structure of 32 atoms", "unstrained_a_by_Vegards_law_A": 5.527, "mean_strain_in_plane_percent": -1.72, "strain_along_growth_axis_percent": 0.99, "mean_tensile_stress_in_plane_GPa": -2.8, "mean_bond_lengths_A": {"Ge–Ge": 2.419, "Si–Ge": 2.378, "Si–Si": 2.341}, "band_gap_eV": {"HSE06": 0.871, "HSE06 with spin–orbit coupling": 0.816}, "HSE06_valleys_above_conduction_edge_eV": {"Δ": [0.0, 0.0, 0.23], "X": [0.14, 0.14, 0.33], "L": [0.69, 0.68, 0.69, 0.67], "Γ": [1.98]}, "splitting_of_top_two_valence_bands_from_its_parents_under_this_strain_eV": 0.082, "small_cells_own_highest_level_above_the_valence_edge_eV": 0.005, "structure_before_relaxing": {"cell_A": [[7.682, 0.0, 0.0], [0.0, 7.682, 0.0], [0.0, 0.0, 11.236]], "symbols": ["Si", "Si", "Ge", "Si", "Si", "Si", "Ge", "Si", "Ge", "Si", "Si", "Si", "Ge", "Ge", "Si", "Ge", "Si", "Si", "Si", "Si", "Si", "Ge", "Si", "Ge", "Ge", "Ge", "Si", "Ge", "Ge", "Ge", "Si", "Ge"], "positions_A": [[0.0, 0.0, 0.702], [1.92, 0.0, 2.107], [1.92, 1.92, 3.511], [0.0, 1.92, 4.916], [0.0, 0.0, 6.32], [1.92, 0.0, 7.724], [1.92, 1.92, 9.129], [0.0, 1.92, 10.533], [0.0, 3.841, 0.702], [1.92, 3.841, 2.107], [1.92, 5.762, 3.511], [0.0, 5.762, 4.916], [0.0, 3.841, 6.32], [1.92, 3.841, 7.724], [1.92, 5.762, 9.129], [0.0, 5.762, 10.533], [3.841, 0.0, 0.702], [5.762, 0.0, 2.107], [5.762, 1.92, 3.511], [3.841, 1.92, 4.916], [3.841, 0.0, 6.32], [5.762, 0.0, 7.724], [5.762, 1.92, 9.129], [3.841, 1.92, 10.533], [3.841, 3.841, 0.702], [5.762, 3.841, 2.107], [5.762, 5.762, 3.511], [3.841, 5.762, 4.916], [3.841, 3.841, 6.32], [5.762, 3.841, 7.724], [5.762, 5.762, 9.129], [3.841, 5.762, 10.533]]}, "structure_after_relaxing": {"cell_A": [[7.682, 0.0, 0.0], [0.0, 7.682, 0.0], [0.0, 0.0, 11.164]], "symbols": ["Si", "Si", "Ge", "Si", "Si", "Si", "Ge", "Si", "Ge", "Si", "Si", "Si", "Ge", "Ge", "Si", "Ge", "Si", "Si", "Si", "Si", "Si", "Ge", "Si", "Ge", "Ge", "Ge", "Si", "Ge", "Ge", "Ge", "Si", "Ge"], "positions_A": [[-0.007, 0.02, 0.723], [1.913, -0.016, 2.072], [1.921, 1.907, 3.488], [-0.015, 1.884, 4.88], [0.021, -0.007, 6.254], [1.914, -0.018, 7.632], [1.891, 1.875, 9.071], [-0.018, 1.884, 10.483], [0.02, 3.821, 0.695], [1.911, 3.859, 2.122], [1.892, 5.777, 3.461], [0.003, 5.798, 4.853], [-0.008, 3.847, 6.226], [1.913, 3.858, 7.686], [1.92, 5.804, 9.044], [0.003, 5.801, 10.453], [3.847, -0.008, 0.749], [5.768, 0.002, 2.098], [5.763, 1.876, 3.516], [3.857, 1.884, 4.88], [3.821, 0.02, 6.28], [5.769, 0.003, 7.658], [5.789, 1.903, 9.097], [3.859, 1.884, 10.485], [3.82, 3.85, 0.724], [5.769, 3.838, 2.155], [5.789, 5.804, 3.49], [3.838, 5.799, 4.852], [3.85, 3.819, 6.254], [5.771, 3.837, 7.715], [5.762, 5.778, 9.069], [3.838, 5.801, 10.454]]}}, "superlattice_before_relaxing": {"cell_A": [[7.682, 0.0, 0.0], [0.0, 7.682, 0.0], [0.0, 0.0, 33.392]], "symbols": ["Si", "Si", "Si", "Si", "Si", "Si", "Si", "Si", "Si", "Si", "Si", "Si", "Si", "Si", "Si", "Si", "Si", "Si", "Si", "Si", "Si", "Sn", "Si", "Si", "Si", "Si", "Si", "Si", "Si", "Si", "Si", "Sn", "Si", "Si", "Si", "Si", "Si", "Si", "Si", "Si", "Si", "Si", "Si", "Si", "Si", "Si", "Si", "Si", "Si", "Si", "Ge", "Si", "Si", "Si", "Ge", "Si", "Ge", "Si", "Si", "Si", "Ge", "Ge", "Si", "Ge", "Si", "Si", "Si", "Si", "Si", "Ge", "Si", "Ge", "Ge", "Ge", "Si", "Ge", "Ge", "Ge", "Si", "Ge", "Si", "Si", "Ge", "Si", "Ge", "Si", "Si", "Si", "Si", "Si", "Si", "Si", "Ge", "Ge", "Si", "Ge"], "positions_A": [[0.002, 0.002, 0.692], [1.902, 0.019, 2.108], [1.901, 1.94, 3.468], [0.016, 1.938, 4.826], [0.109, 0.015, 6.114], [1.897, 0.024, 7.591], [1.916, 1.925, 9.017], [0.019, 1.939, 10.433], [0.024, 3.839, 0.718], [1.903, 3.825, 2.11], [1.92, 5.743, 3.444], [0.017, 5.739, 4.826], [0.002, 3.817, 6.218], [1.902, 3.822, 7.6], [1.808, 5.765, 8.906], [0.031, 5.742, 10.426], [3.842, 0.115, 0.794], [5.782, 0.019, 2.108], [5.78, 1.921, 3.492], [3.822, 1.939, 4.828], [3.726, 7.681, 6.142], [5.775, 0.021, 7.607], [5.758, 2.033, 9.127], [3.817, 1.944, 10.442], [3.826, 3.732, 0.822], [5.784, 3.824, 2.11], [5.761, 5.762, 3.468], [3.822, 5.741, 4.828], [3.839, 3.839, 6.244], [5.781, 3.81, 7.608], [5.885, 5.638, 9.017], [3.82, 5.748, 10.427], [0.002, 0.002, 11.789], [1.902, 0.019, 13.205], [1.901, 1.94, 14.565], [0.016, 1.938, 15.923], [0.024, 3.839, 11.815], [1.903, 3.825, 13.208], [1.92, 5.743, 14.541], [0.017, 5.739, 15.924], [3.842, 0.115, 11.892], [5.782, 0.019, 13.205], [5.78, 1.921, 14.59], [3.822, 1.939, 15.925], [3.826, 3.732, 11.92], [5.784, 3.824, 13.207], [5.761, 5.762, 14.565], [3.822, 5.741, 15.926], [7.675, 0.02, 17.369], [1.913, 7.666, 18.718], [1.921, 1.907, 20.134], [7.667, 1.884, 21.526], [0.021, 7.675, 22.901], [1.914, 7.664, 24.278], [1.891, 1.875, 25.718], [7.664, 1.884, 27.13], [0.02, 3.821, 17.341], [1.911, 3.859, 18.768], [1.892, 5.777, 20.108], [0.003, 5.798, 21.5], [7.674, 3.847, 22.872], [1.913, 3.858, 24.332], [1.92, 5.804, 25.69], [0.003, 5.801, 27.1], [3.847, 7.674, 17.395], [5.768, 0.002, 18.744], [5.763, 1.876, 20.162], [3.857, 1.884, 21.526], [3.821, 0.02, 22.926], [5.769, 0.003, 24.304], [5.789, 1.903, 25.743], [3.859, 1.884, 27.131], [3.82, 3.85, 17.37], [5.769, 3.838, 18.801], [5.789, 5.804, 20.136], [3.838, 5.799, 21.498], [3.85, 3.819, 22.901], [5.771, 3.837, 24.361], [5.762, 5.778, 25.716], [3.838, 5.801, 27.1], [7.675, 0.02, 28.533], [1.913, 7.666, 29.882], [1.921, 1.907, 31.298], [7.667, 1.884, 32.689], [0.02, 3.821, 28.505], [1.911, 3.859, 29.932], [1.892, 5.777, 31.271], [0.003, 5.798, 32.663], [3.847, 7.674, 28.558], [5.768, 0.002, 29.908], [5.763, 1.876, 31.326], [3.857, 1.884, 32.69], [3.82, 3.85, 28.534], [5.769, 3.838, 29.964], [5.789, 5.804, 31.299], [3.838, 5.799, 32.662]]}, "superlattice_after_relaxing": {"cell_A": [[7.682, 0.0, 0.0], [0.0, 7.682, 0.0], [0.0, 0.0, 33.392]], "symbols": ["Si", "Si", "Si", "Si", "Si", "Si", "Si", "Si", "Si", "Si", "Si", "Si", "Si", "Si", "Si", "Si", "Si", "Si", "Si", "Si", "Si", "Sn", "Si", "Si", "Si", "Si", "Si", "Si", "Si", "Si", "Si", "Sn", "Si", "Si", "Si", "Si", "Si", "Si", "Si", "Si", "Si", "Si", "Si", "Si", "Si", "Si", "Si", "Si", "Si", "Si", "Ge", "Si", "Si", "Si", "Ge", "Si", "Ge", "Si", "Si", "Si", "Ge", "Ge", "Si", "Ge", "Si", "Si", "Si", "Si", "Si", "Ge", "Si", "Ge", "Ge", "Ge", "Si", "Ge", "Ge", "Ge", "Si", "Ge", "Si", "Si", "Ge", "Si", "Ge", "Si", "Si", "Si", "Si", "Si", "Si", "Si", "Ge", "Ge", "Si", "Ge"], "positions_A": [[-0.001, -0.005, 0.732], [1.922, -0.002, 2.098], [1.929, 1.956, 3.408], [0.02, 1.946, 4.762], [0.111, 0.028, 6.082], [1.892, 0.029, 7.579], [1.916, 1.928, 9.011], [0.024, 1.947, 10.432], [-0.018, 3.846, 0.69], [1.922, 3.842, 2.021], [1.921, 5.724, 3.424], [0.022, 5.733, 4.817], [0.003, 3.805, 6.195], [1.898, 3.818, 7.589], [1.806, 5.763, 8.894], [0.036, 5.735, 10.425], [3.839, 0.012, 0.739], [5.758, -0.009, 2.101], [5.751, 1.923, 3.451], [3.818, 1.945, 4.815], [3.721, 7.683, 6.129], [5.779, 0.025, 7.596], [5.759, 2.039, 9.128], [3.813, 1.954, 10.443], [3.857, 3.829, 0.698], [5.758, 3.849, 2.088], [5.758, 5.758, 3.478], [3.815, 5.734, 4.824], [3.838, 3.837, 6.24], [5.785, 3.806, 7.596], [5.888, 5.633, 9.011], [3.817, 5.74, 10.428], [0.004, 0.003, 11.774], [1.9, 0.023, 13.19], [1.892, 1.894, 14.615], [-0.0, 1.888, 15.985], [0.039, 3.838, 11.836], [1.898, 3.82, 13.277], [1.92, 5.788, 14.571], [-0.007, 5.795, 15.927], [3.844, 0.12, 11.882], [5.788, 0.026, 13.19], [5.794, 1.913, 14.598], [3.845, 1.888, 15.935], [3.811, 3.73, 11.948], [5.789, 3.819, 13.213], [5.765, 5.772, 14.544], [3.851, 5.795, 15.922], [7.674, -0.012, 17.346], [1.924, 7.655, 18.686], [1.923, 1.905, 20.103], [7.669, 1.883, 21.507], [0.021, 7.675, 22.891], [1.911, 7.665, 24.28], [1.887, 1.872, 25.731], [7.664, 1.882, 27.153], [0.019, 3.854, 17.328], [1.924, 3.867, 18.741], [1.905, 5.777, 20.094], [0.003, 5.799, 21.479], [7.674, 3.847, 22.863], [1.911, 3.858, 24.337], [1.919, 5.807, 25.7], [0.004, 5.805, 27.121], [3.852, 7.677, 17.33], [5.761, -0.001, 18.717], [5.762, 1.872, 20.141], [3.856, 1.882, 21.512], [3.821, 0.024, 22.926], [5.77, 0.005, 24.308], [5.79, 1.901, 25.76], [3.857, 1.881, 27.154], [3.825, 3.846, 17.313], [5.761, 3.839, 18.78], [5.779, 5.806, 20.12], [3.839, 5.801, 21.5], [3.851, 3.814, 22.9], [5.773, 3.836, 24.369], [5.762, 5.781, 25.73], [3.836, 5.806, 27.121], [7.676, 0.022, 28.568], [1.91, 7.669, 29.931], [1.918, 1.913, 31.355], [7.655, 1.906, 32.749], [0.022, 3.821, 28.529], [1.908, 3.858, 29.969], [1.886, 5.773, 31.319], [-0.001, 5.776, 32.726], [3.845, 7.675, 28.596], [5.769, 0.003, 29.951], [5.762, 1.883, 31.365], [3.866, 1.906, 32.747], [3.815, 3.852, 28.561], [5.77, 3.84, 29.991], [5.793, 5.799, 31.341], [3.839, 5.776, 32.705]]}, "run_times": ["r²SCAN+rVV10 relaxation of a strained layer in VASP, 2 runs (32 atoms): 798 to 824 s each on 16 vCPUs (AMD EPYC, Intel Xeon).", "r²SCAN and HSE06 levels of a strained layer in VASP, 2 runs (32 atoms): 352 to 1,231 s each on 16 vCPUs (AMD EPYC, Intel Xeon).", "r²SCAN levels of a strained layer, without and with spin–orbit coupling, in VASP, 2 runs (32 atoms): 290 to 1,069 s each on 16 vCPUs (AMD EPYC, Intel Xeon).", "r²SCAN relaxation of the superlattice in VASP (96 atoms): 626 s on 60 vCPUs (AMD EPYC)."]}